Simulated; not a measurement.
{"formula": "GdAlO3", "space_group": "Pnma", "property": "the elastic constants, and the bulk, shear and Young's moduli, in a hybrid", "method": {"name": "small strains in a hybrid, starting from the crystal as relaxed in r²SCANh", "program": "dft", "run_in": "r²SCANh", "as_run": ["The DFT code strained the relaxed crystal in r²SCANh. Its stresses aren't corrected for its coarse k-mesh, since r²SCAN may not hold this insulator's state."], "in_general": "The crystal is strained slightly along each independent direction, in the hybrid that relaxed it and its own magnetic order. Each cell's atoms are relaxed on a coarse k-mesh, and r²SCAN's change of stress on a fine one corrects for that, except in a magnetic or correlated insulator, or where a strain nearly closes r²SCAN's gap. The moduli are Hill's means at 0 K. The DFT code relaxes the crystal and each strained cell's atoms, and gives the stresses. Our own scripts combine them and fit the constants."}, "notes": ["The DFT code strained the relaxed crystal in r²SCANh. Its stresses aren't corrected for its coarse k-mesh, since r²SCAN may not hold this insulator's state."], "structure": {"cell": {"a": 5.298, "b": 7.429, "c": 5.236}, "sites": [["Gd", "4c", 0.0398, 0.25, 0.4911], ["Al", "4a", 0, 0, 0], ["O", "4c", 0.4849, 0.25, 0.5739], ["O", "8d", 0.2147, 0.5393, 0.7151]], "relaxed_in": "r²SCANh", "starting_structure": "a measured one from the Crystallography Open Database"}, "values": {"bulk_modulus_in_GPa": 207, "shear_modulus_in_GPa": 126, "Young's_modulus_in_GPa": 315}, "notes_on_the_results": {"notes": ["Elastic constants in GPa (atoms relaxed under strains of about 1%, x along a and y in the plane of a and b): C₁₁ = 311, C₁₂ = 127, C₁₃ = 124, C₂₂ = 355, C₂₃ = 156, C₃₃ = 405, C₄₄ = 152, C₅₅ = 106, C₆₆ = 164.", "A polycrystal, by Hill's mean: bulk modulus 207 GPa, shear modulus 126 GPa, Young's modulus 315 GPa, Poisson's ratio 0.25."]}, "run_times": {"this_calculation": ["r²SCANh relaxation in a fixed cell for the elastic constants, 7 runs (20 atoms, 3×3×3 k-mesh, spin-polarised): from 5.5 min (6 steps) to 13 min (5 steps) on 16 vCPUs, summing to 56 min."]}}